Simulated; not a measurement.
{"material": "amorphous Ta₆₂Hf₂₈Zr₁₀ oxide", "family": "amorphous high-κ oxides", "design": {"base": "Ta", "second": "Hf", "second_percent": 28, "third": "Zr", "third_percent": 10, "fourth": null, "fourth_percent": 0, "nitrogen": 0}, "nominal_atomic_percent": {"Hf": 8.46, "O": 69.79, "Ta": 18.73, "Zr": 3.02}, "method": "One cell of this glass, which learned potentials quenched from the melt and DFT then relaxed. One cell's values scatter about the glass's. Springs kept the hot anions from pairing. So fast a quench leaves more disorder than a real glass has, and the composition may really crystallise or unmix. VASP then calculated the cells in r²SCAN+rVV10 at one k-point, without spin. A cell counts as relaxed if no force is over 0.15 eV/Å. A learned potential proposes how the ions follow a strain or a field, and directions in which it slides are pinned. That can leave one cell's modulus a fifth too high. The moduli are Voigt's averages, an upper bound. Neighbours are counted within 1.32 times the cation's usual distance to its three nearest anions, and their means are over the cations. The mean bond length averages each kind of bond's median. The formation energy is from the elements' crystals and molecules, whose runs had their own cutoff and k-meshes, with no correction. The electrons' responses are plain r²SCAN's. The spectrum is of independent electrons on a finer mesh, with the empty bands raised by HSE06's shift. Tauc's line is fitted where α is 30,000 to 200,000 per cm, and no gap is given where it ends well below the cells' lowest transitions. The index is at 633 nm, from ε∞ in a finite field, with that spectrum's dispersion.", "check_against_measurements": {"summary": "Against measurements on dense films and bulk glasses of oxides and oxynitrides, this method's mean error, and its root-mean-square error in a change, were: density 1% low and 5% (45 cases); Young's modulus 18% low and 21% (29 cases); index 1% high and 3% (34 cases); dielectric constant κ 3% low and 37% (76 cases); Tauc gap 13% low and 23% (31 cases, and 1 with no value). Over amorphous materials of all sorts, they were 1% high and 2% for 50 bond lengths, and 1% high and 13% for 53 coordination numbers. No formation energy or thermal conductivity was compared.", "properties": {"density": {"bar": "met", "least_change_taken_as_resolved": "12%"}, "Young's modulus": {"bar": "missed, with an error in a change of 21% (23% among films), against a bar of 11% and 64% for predicting no change", "least_change_taken_as_resolved": "26%"}, "refractive index": {"bar": "missed, with an error in a change of 4.1% among films, against a bar of 3.5% and 19% for predicting no change", "least_change_taken_as_resolved": "7%"}, "dielectric constant κ": {"bar": "missed, with an error in a change of 37% (45% among films), against a bar of 15% and 90% for predicting no change", "least_change_taken_as_resolved": "57%"}, "Tauc gap": {"bar": "missed, with an error in a change of 23%, against a bar of 9% and 39% for predicting no change", "least_change_taken_as_resolved": "26%"}, "mean bond length": {"bar": "missed, with an error in a change of 2.7% among films, against a bar of 2% and 22% for predicting no change", "least_change_taken_as_resolved": "4%"}, "mean coordination number": {"bar": "missed, with an error in a change of 13% (15% among films), against a bar of 10% and 69% for predicting no change", "least_change_taken_as_resolved": "17%"}}}, "atoms_in_the_cell": {"Hf": 8, "O": 67, "Ta": 18, "Zr": 3}, "density_g_per_cm3": 7.866, "youngs_modulus_gpa": 96.186, "mean_coordination": 5.897, "mean_bond_length_angstrom": 2.016, "formation_energy_ev_per_atom": -3.268, "static_dielectric_constant": 17.679, "refractive_index": 2.098, "tauc_gap_ev": 4.868, "bulk_modulus_gpa": 85.125, "shear_modulus_gpa": 36.665, "electronic_dielectric_constant": 4.24, "hse06_gap_between_levels_at_gamma_ev": 4.662, "failures": [], "structure_from_the_learned_potential": {"cubic_cell_side_angstrom": 10.844, "positions_angstrom": {"Hf": [[5.114, 2.284, 10.604], [2.221, 0.512, 7.922], [2.806, 3.284, 1.93], [6.986, 1.622, 2.241], [8.091, 1.966, 5.535], [9.013, 8.421, 0.995], [1.37, 7.165, 2.165], [4.536, 8.916, 8.066]], "O": [[4.127, 4.685, 2.422], [6.056, 3.21, 1.396], [6.405, 5.738, 6.531], [0.481, 0.504, 3.831], [5.573, 4.38, 10.014], [3.035, 3.787, 10.824], [1.876, 10.754, 1.567], [1.281, 0.161, 6.105], [9.905, 10.076, 1.688], [9.955, 8.54, 9.993], [6.368, 9.045, 4.68], [9.464, 1.443, 6.912], [6.54, 8.999, 7.818], [0.951, 8.075, 6.102], [9.047, 7.767, 7.408], [3.724, 1.614, 1.141], [8.288, 6.06, 4.849], [0.736, 2.663, 2.074], [10.536, 5.426, 6.783], [7.918, 6.704, 1.302], [8.648, 10.609, 8.769], [1.162, 7.192, 8.661], [8.972, 2.519, 9.529], [5.29, 6.403, 4.365], [4.189, 0.078, 7.415], [7.065, 5.248, 2.926], [5.896, 1.76, 8.819], [5.376, 6.97, 0.683], [10.752, 5.984, 3.944], [7.495, 5.89, 8.74], [2.605, 5.75, 5.754], [4.931, 3.977, 4.936], [8.972, 1.866, 1.637], [2.864, 1.676, 3.488], [2.064, 4.868, 8.173], [2.615, 9.457, 8.758], [10.315, 6.934, 1.545], [3.124, 10.011, 4.117], [7.288, 3.014, 3.944], [3.015, 7.064, 3.463], [3.267, 1.975, 9.036], [3.938, 8.331, 6.265], [4.535, 9.215, 2.123], [6.295, 1.532, 6.155], [9.468, 9.601, 5.134], [7.969, 3.872, 6.177], [7.45, 8.57, 10.43], [1.706, 8.172, 0.448], [4.611, 6.889, 8.557], [2.887, 2.053, 6.358], [9.606, 4.353, 2.343], [8.896, 8.048, 3.231], [0.781, 8.65, 3.375], [7.269, 9.457, 1.994], [8.055, 0.606, 3.912], [4.803, 3.865, 7.541], [0.338, 3.986, 10.364], [0.846, 2.134, 8.307], [6.253, 0.843, 0.542], [0.045, 2.932, 4.852], [0.466, 10.491, 8.812], [4.87, 9.41, 10.092], [5.381, 0.726, 3.145], [2.218, 3.823, 4.09], [10.794, 1.318, 10.776], [8.213, 4.373, 0.212], [1.522, 5.107, 2.05]], "Ta": [[1.638, 1.804, 4.922], [0.217, 0.681, 1.732], [9.607, 3.208, 0.399], [8.162, 8.843, 8.655], [3.729, 0.115, 2.558], [7.894, 9.555, 3.86], [4.889, 1.958, 7.306], [1.868, 3.507, 9.355], [0.36, 4.255, 3.425], [6.676, 4.71, 4.777], [8.872, 6.142, 2.946], [1.279, 6.317, 6.929], [3.73, 5.308, 4.187], [0.468, 9.533, 4.939], [9.958, 1.177, 8.696], [1.03, 8.714, 9.647], [5.749, 8.76, 0.683], [5.663, 5.402, 8.328]], "Zr": [[6.47, 5.186, 0.892], [4.38, 8.389, 4.417], [8.519, 5.861, 6.965]]}}, "structure_relaxed_by_dft": {"cubic_cell_side_angstrom": 10.838, "positions_angstrom": {"Hf": [[5.116, 2.277, 10.58], [2.235, 0.512, 7.935], [2.81, 3.276, 1.926], [6.973, 1.621, 2.244], [8.136, 1.977, 5.512], [9.007, 8.422, 0.997], [1.348, 7.146, 2.183], [4.543, 8.914, 8.062]], "O": [[4.137, 4.669, 2.421], [6.04, 3.201, 1.389], [6.403, 5.725, 6.533], [0.497, 0.505, 3.831], [5.579, 4.37, 10.001], [3.038, 3.784, 10.823], [1.865, 10.75, 1.552], [1.301, 0.158, 6.11], [9.871, 10.085, 1.711], [9.954, 8.54, 9.997], [6.369, 9.042, 4.677], [9.478, 1.437, 6.908], [6.546, 8.988, 7.813], [0.944, 8.069, 6.103], [9.065, 7.762, 7.394], [3.726, 1.6, 1.128], [8.28, 6.071, 4.843], [0.736, 2.661, 2.085], [10.527, 5.406, 6.777], [7.852, 6.749, 1.34], [8.646, 10.6, 8.765], [1.142, 7.197, 8.661], [8.939, 2.514, 9.533], [5.29, 6.39, 4.363], [4.2, 0.071, 7.418], [7.066, 5.229, 2.923], [5.9, 1.75, 8.799], [5.326, 6.943, 0.658], [10.758, 5.995, 3.93], [7.479, 5.93, 8.74], [2.595, 5.752, 5.746], [4.925, 3.963, 4.936], [8.968, 1.888, 1.628], [2.872, 1.671, 3.478], [2.072, 4.882, 8.174], [2.627, 9.447, 8.762], [10.286, 6.912, 1.536], [3.109, 9.999, 4.114], [7.283, 3.01, 3.936], [3.019, 7.049, 3.448], [3.267, 1.972, 9.048], [3.937, 8.324, 6.258], [4.527, 9.207, 2.118], [6.335, 1.527, 6.139], [9.473, 9.615, 5.136], [7.988, 3.879, 6.154], [7.445, 8.56, 10.427], [1.709, 8.15, 0.471], [4.581, 6.885, 8.547], [2.905, 2.041, 6.365], [9.597, 4.364, 2.345], [8.912, 8.059, 3.23], [0.776, 8.642, 3.371], [7.249, 9.461, 1.988], [8.069, 0.621, 3.898], [4.804, 3.853, 7.539], [0.333, 3.972, 10.363], [0.849, 2.142, 8.302], [6.266, 0.849, 0.531], [0.04, 2.923, 4.854], [0.477, 10.491, 8.814], [4.878, 9.407, 10.09], [5.373, 0.728, 3.141], [2.219, 3.802, 4.101], [10.784, 1.305, 10.759], [8.204, 4.431, 0.216], [1.535, 5.09, 2.071]], "Ta": [[1.647, 1.799, 4.921], [0.205, 0.695, 1.725], [9.574, 3.233, 0.384], [8.174, 8.822, 8.654], [3.717, 0.11, 2.54], [7.898, 9.558, 3.849], [4.907, 1.944, 7.271], [1.876, 3.504, 9.345], [0.359, 4.248, 3.429], [6.672, 4.705, 4.772], [8.858, 6.148, 2.946], [1.269, 6.316, 6.934], [3.714, 5.297, 4.191], [0.483, 9.537, 4.943], [9.956, 1.169, 8.7], [1.045, 8.718, 9.66], [5.749, 8.728, 0.682], [5.647, 5.401, 8.326]], "Zr": [[6.429, 5.185, 0.912], [4.387, 8.386, 4.408], [8.511, 5.863, 6.964]]}}, "run_times": ["melt and quench on the learned potential PET-MAD-S 1.6 (with VASP's single points, to correct its pressure), 6 runs (96 to 103 atoms): 6,347 to 7,674 s each on 4 vCPUs (AMD EPYC).", "r²SCAN+rVV10 relaxation in VASP, 6 runs (96 to 103 atoms): 267 to 2,625 s each on 16 vCPUs (AMD EPYC, Intel Xeon).", "r²SCAN response to a field in VASP, 4 runs (96 to 103 atoms): 1,838 to 2,195 s each on 16 vCPUs (AMD EPYC).", "r²SCAN+rVV10 force constants in VASP, 4 runs (96 to 103 atoms): 531 to 863 s each on 16 vCPUs (AMD EPYC).", "r²SCAN+rVV10 elastic constants in VASP, 6 runs (96 to 103 atoms): 1,015 to 1,572 s each on 16 vCPUs (AMD EPYC, Intel Xeon).", "HSE06 levels in VASP, 4 runs (96 to 103 atoms): 235 to 398 s each on 16 vCPUs (AMD EPYC, Intel Xeon).", "r²SCAN optical spectrum in VASP, 4 runs (96 to 103 atoms): 697 to 899 s each on 16 vCPUs (AMD EPYC)."]}